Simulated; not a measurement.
{"formula": "Ni6SnSb", "space_group": "Pmm2", "property": "orbital make-up of the electronic states", "method": {"name": "r²SCAN, with Löwdin's projections of the states", "program": "our DFT code", "known_error": "In our tests on 61 crystals, our DFT code and VASP agreed within 0.05 eV on a centre and 1 point on a share nine times in ten, but another choice of orbitals often changes a share by 10 to 60% of itself, and typically moves a centre by 0.1 eV, or by 0.3 for an early metal's d and 0.7 for a metal's p."}, "notes": ["Our DFT code projects the states on free atoms' orbitals, made orthogonal by Löwdin's method, and our own script averages over energy, so counts and shares are approximate.", "A shell's centre is the mean energy of the middle 80% of its filled states, over all its element's atoms, and its marks are the means around their 10% and 90% points. Its count includes its share of the bonds, so a formally empty shell has one too.", "Energies are from the Fermi level, and states are counted down to −12 eV, or −17 for Sn 5s, Sn 5p, Sb 5s and Sb 5p. A shell may have gaps between its marks, so its centre is a mean and needn't be a level. Weight in a distant band can pull a mark far out, and the centre too.", "Densities of states are of both spins, and are converged to about 5%, except beside narrow peaks and in dips. Those at the Fermi level are averaged over about 0.1 eV, so beside a steep edge they take in its tail.", "The rest of the states lies in shells that aren't named, such as most elements' outer s, or in no orbital, as between the atoms. Most metals' empty p shells aren't projected on, so their neighbours' counts and shares take in part of that weight.", "These states are calculated without spin–orbit coupling, which would split Sb 5p and Sn 5p."], "structure": {"cell": {"a": 4.238, "b": 5.272, "c": 4.484}, "sites": [["Ni", "1a", 0, 0, 0], ["Ni", "1d", 0.5, 0.5, 0.3822], ["Ni", "2g", 0, 0.2482, 0.5165], ["Ni", "2h", 0.5, 0.2468, 0.8611], ["Sn", "1b", 0, 0.5, 0.0127], ["Sb", "1c", 0.5, 0, 0.3643]], "relaxed_in": "r²SCAN", "starting_structure": "a calculated one from the Materials Project"}, "values": {"filled_shells": {"Ni 3d": {"electrons_per_atom": 9.0, "centre_eV": -1.86, "lower_mark_eV": -3.6, "upper_mark_eV": -0.6}, "Sn 5s": {"electrons_per_atom": 1.4, "centre_eV": -8.92, "lower_mark_eV": -10.2, "upper_mark_eV": -4.9}, "Sn 5p": {"electrons_per_atom": 3.1, "centre_eV": -4.48, "lower_mark_eV": -7.0, "upper_mark_eV": -1.8}, "Sb 5s": {"electrons_per_atom": 1.6, "centre_eV": -11.16, "lower_mark_eV": -12.4, "upper_mark_eV": -6.1}, "Sb 5p": {"electrons_per_atom": 3.6, "centre_eV": -5.28, "lower_mark_eV": -7.3, "upper_mark_eV": -2.3}}, "states_at_the_fermi_level_per_eV_per_atom": 0.63, "mean_states_per_eV_per_atom_in_ranges_from_the_fermi_level": {"−1.5 to 0 eV": 1.97, "−0.3 to 0 eV": 0.67, "0 to 0.3 eV": 0.61, "0 to 1.5 eV": 0.44}, "shares_at_the_fermi_level_percent": {"Ni 3d": 80, "Sb 5p": 6, "Sn 5p": 5, "Sb 5s": 1, "Sn 5s": 1, "the rest": 7}, "states_at_the_fermi_level_per_eV_per_atom_of_its_element": {"Ni 3d": 0.67, "Sn 5s": 0.049, "Sn 5p": 0.27, "Sb 5s": 0.052, "Sb 5p": 0.3}}, "ground_state": {"method": "r²SCAN", "program": "our DFT code", "energy_above_hull_meV_per_atom": 17, "magnetic_order": "none"}, "notes_on_the_results": {"notes": ["Within 1.5 eV of the Fermi level the density of states, per eV and atom and averaged over about 0.1 eV, is highest (3.40) at −1.05 eV. It stays above half of that from −1.68 to −0.78 eV, which reaches beyond those 1.5 eV. Within 1.5 eV of the Fermi level it is lowest (0.28) at the upper end of that range."]}, "run_times": {"this_property": ["Our DFT code, r²SCAN single point with density of states (8 atoms, 504 k-points, 3,120-point k-mesh for the density of states): 48 s on 16 vCPUs (AMD EPYC)."]}}